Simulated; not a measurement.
{"material": "Zr2NiP2", "space_group": "P6_3/mmc (194)", "method": "Plane-wave PAW DFT in our DFT code, on a perfect, fully ordered crystal, which may really be disordered, or stable only at another pressure or temperature. The main method, r²SCAN, relaxed it at 0 K within its space group, and searched its primitive cell for a lower electronic or magnetic state. Its Fermi surface is in r²SCAN, PBEsol, LAK (the meta-GGA of Lebeda, Aschebrock and Kümmel), HSE06 and r²SCAN with spin–orbit coupling, all from that structure and any moments, with no further search. Spin–orbit coupling is left out unless it's named. The interpolated bands were cut into sheets at a row of energies, for a thermal mean at 295 K, and Chambers's formula was summed over the electrons' semiclassical orbits on them, without magnetic breakdown. Except in any section on phonons, the scattering isn't calculated. Every state is assumed to have either the same mean free path λ or the same relaxation time, whose size then cancels from the weak-field Hall coefficient. In r²SCAN with spin–orbit coupling the sheets are the program's coarser ones, since the run with the usual ones failed. The Hall tensors for assumed scattering in r²SCAN with spin–orbit coupling, at 295 K, and any bands' parts of them, come instead from further runs, in which our own code summed the weak-field limit of Chambers's formula over the sheets' triangles, with no orbits. Those sheets were cut at the usual accuracy, though in r²SCAN with spin–orbit coupling without the program's optional refinement.", "definitions": "The Hall tensor R is that of E = (R B) × J, and is negative for electrons. Its mean is a third of its trace. The Hall density is 1/|eR|, from that mean, and counts the carriers only for a single round pocket. ρλ is the resistivity times an equal path, and its mean is that of the mean conductivity. The Hall mobility is the size of the mean R over the mean resistivity, so in an anisotropic metal it mixes directions. It's left out where the anisotropy is extreme, or puts it above the mobility for every choice of axes. The ballistic conductance is per area of the named plane. x lies along a, y in the plane of a and b, and z at right angles to both.", "tests": "Our tests, as shares of a Hall tensor's largest component (or of 0.5e-10 m³/C, if that is more), for assumed scattering: in the main method, finer meshes and sheets moved about 4,000 metals' tensors at 0 K by a median 0.3%, about one in 100 by over 10%, and the worst by 56%. Our own sum over the triangles stands in for the orbits where the usual sheets failed, where ρλ differs over tenfold between directions, or where the tensors at 0 and 295 K lie very far apart. In PBEsol, VASP with BoltzTraP2 repeated 131 cells of up to 8 atoms within a median 2.5% for equal paths and 5% for equal times, though a tenth were over about 20% off, and the worst 73%. The finer settings moved the mean transverse magnetoresistance at 100 T nm by a median 0.3% of itself and up to 20%, where it's over 0.001%. HSE06's k-mesh is twice as coarse as the others', and neither it nor the phonons' meshes were tested.", "lab_check": "Our Hall coefficients missed their lab check, which was fixed beforehand for equal paths. In 15 nonmagnetic compounds at room temperature, two of them silicides and none an aluminide, the main method's differed from the measured ones by a median 59%, with one sign wrong, and 5 of 14 elements' signs were wrong too. For equal times the compounds' differed by 57%, with no sign wrong. With the phonons' own scattering they differed by 39%, with no sign wrong, in the 14 that gave a value. Most of the measurements are of films or were read off figures, and three doubtful ones were left out. Other studies of three of our worst misses, which we looked for only afterwards, differ from those used by up to tenfold and lie nearer to ours, so these figures may overstate our errors up to twofold.", "with_the_phonons'_scattering": "Its phonons weren't calculated, so its stability is unchecked too.", "Hall_coefficient_at_295_K_for_assumed_scattering_1e-10_m3_C": {"r²SCAN": {"equal_mean_free_paths": {"field along a": -11.7, "field along c": -16.4, "mean": -13.3}, "equal_relaxation_times": {"field along a": -28.0, "field along c": -18.6, "mean": -24.9}}, "PBEsol": {"equal_mean_free_paths": {"field along a": -12.5, "field along c": -23.7, "mean": -16.3}, "equal_relaxation_times": {"field along a": -26.1, "field along c": -23.7, "mean": -25.3}}, "LAK": {"equal_mean_free_paths": {"field along a": -12.1, "field along c": -18.3, "mean": -14.2}, "equal_relaxation_times": {"field along a": -28.8, "field along c": -20.3, "mean": -26.0}}, "HSE06": {"equal_mean_free_paths": {"field along a": -12.5, "field along c": -23.6, "mean": -16.2}, "equal_relaxation_times": {"field along a": -25.7, "field along c": -24.4, "mean": -25.3}}, "r²SCAN with spin–orbit coupling": {"equal_mean_free_paths": {"field along a": -13.9, "field along c": -17.8, "mean": -15.2}, "equal_relaxation_times": {"field along a": -30.8, "field along c": -20.7, "mean": -27.5}}}, "its_mean_for_equal_paths": {"sign": "All 5 methods with a value have it negative, though they share that assumption.", "range_across_methods_1e-10_m3_C": 3.0, "as_percent_of_their_mean_size": 20.0}, "from_that_mean": {"r²SCAN": {"sign": "as of electrons", "Hall_density_1e22_per_cm3": 0.47, "Hall_density_per_atom": 0.0755, "Hall_mobility_for_each_nm_of_path_cm2_V_s": 3.02}, "PBEsol": {"sign": "as of electrons", "Hall_density_1e22_per_cm3": 0.384, "Hall_density_per_atom": 0.0616, "Hall_mobility_for_each_nm_of_path_cm2_V_s": 3.71}, "LAK": {"sign": "as of electrons", "Hall_density_1e22_per_cm3": 0.439, "Hall_density_per_atom": 0.0705, "Hall_mobility_for_each_nm_of_path_cm2_V_s": 3.19}, "HSE06": {"sign": "as of electrons", "Hall_density_1e22_per_cm3": 0.385, "Hall_density_per_atom": 0.0618, "Hall_mobility_for_each_nm_of_path_cm2_V_s": 3.77}, "r²SCAN with spin–orbit coupling": {"sign": "as of electrons", "Hall_density_1e22_per_cm3": 0.41, "Hall_density_per_atom": 0.0659, "Hall_mobility_for_each_nm_of_path_cm2_V_s": 3.38}}, "by_band_in_r²SCAN_for_equal_paths": {"about": "The bands near the Fermi level, upwards in energy, but for those with next to no part. Two that a screw axis sticks together on a face of the zone count as one.", "bands": [{"percent_of_the_conductivity": 0.5, "part_of_the_mean_Hall_coefficient_1e-10_m3_C": 0.826}, {"percent_of_the_conductivity": 36.9, "part_of_the_mean_Hall_coefficient_1e-10_m3_C": 15.7}, {"percent_of_the_conductivity": 62.6, "part_of_the_mean_Hall_coefficient_1e-10_m3_C": -29.8}]}, "magnetoresistance": {"about": "The rise of the resistivity in a field, in % and to no finer than 0.001, for equal paths. It depends only on the field times the path. A mean is over fields and currents along x, y and z. These values have no lab check.", "transverse_mean": {"r²SCAN": {"100 T nm": 2.9, "1000 T nm": 80.0}, "PBEsol": {"100 T nm": 3.3, "1000 T nm": 98.0}, "LAK": {"100 T nm": 2.9, "1000 T nm": 80.0}, "HSE06": {"100 T nm": 3.2, "1000 T nm": 98.0}, "r²SCAN with spin–orbit coupling": {"100 T nm": 3.2, "1000 T nm": 83.0}}, "longitudinal_mean": {"r²SCAN": {"100 T nm": 1.2, "1000 T nm": 14.0}, "PBEsol": {"100 T nm": 1.3, "1000 T nm": 16.0}, "LAK": {"100 T nm": 1.2, "1000 T nm": 14.0}, "HSE06": {"100 T nm": 1.3, "1000 T nm": 16.0}, "r²SCAN with spin–orbit coupling": {"100 T nm": 0.88, "1000 T nm": 12.0}}, "in_r²SCAN_at_100_T_nm": {"field along x": {"current along x": 1.1, "current along y": 2.7, "current along z": 4.0}, "field along y": {"current along x": 2.7, "current along y": 1.2, "current along z": 4.0}, "field along z": {"current along x": 2.1, "current along y": 2.1, "current along z": 1.1}}}, "Fermi_surface": {"r²SCAN": {"rho_lambda_1e-16_ohm_m2": {"along a": 42.0, "along c": 48.4, "mean": 43.9}, "mean_speed_1e5_m_s": 5.16, "ballistic_conductance_1e15_S_m2": {"(0001)": 0.158, "(10-10)": 0.177, "(11-20)": 0.174, "(10-11)": 0.176}}, "PBEsol": {"rho_lambda_1e-16_ohm_m2": {"along a": 43.4, "along c": 44.8, "mean": 43.8}, "mean_speed_1e5_m_s": 4.97, "ballistic_conductance_1e15_S_m2": {"(0001)": 0.165, "(10-10)": 0.172, "(11-20)": 0.17, "(10-11)": 0.173}}, "LAK": {"rho_lambda_1e-16_ohm_m2": {"along a": 42.5, "along c": 49.0, "mean": 44.5}, "mean_speed_1e5_m_s": 5.22, "ballistic_conductance_1e15_S_m2": {"(0001)": 0.156, "(10-10)": 0.175, "(11-20)": 0.171, "(10-11)": 0.174}}, "HSE06": {"rho_lambda_1e-16_ohm_m2": {"along a": 42.8, "along c": 43.6, "mean": 43.1}, "mean_speed_1e5_m_s": 6.23, "ballistic_conductance_1e15_S_m2": {"(0001)": 0.169, "(10-10)": 0.175, "(11-20)": 0.172, "(10-11)": 0.176}}, "r²SCAN with spin–orbit coupling": {"rho_lambda_1e-16_ohm_m2": {"along a": 42.9, "along c": 50.0, "mean": 45.0}, "mean_speed_1e5_m_s": 5.11, "ballistic_conductance_1e15_S_m2": {"(0001)": 0.154, "(10-10)": 0.173, "(11-20)": 0.17, "(10-11)": 0.173}}}, "at_0_K": {"Hall_coefficient_1e-10_m3_C": {"r²SCAN": {"equal_mean_free_paths": {"field along a": -2.69, "field along c": -12.8, "mean": -6.05}, "equal_relaxation_times": {"field along a": -25.8, "field along c": -16.5, "mean": -22.7}}, "PBEsol": {"equal_mean_free_paths": {"field along a": -10.2, "field along c": -28.2, "mean": -16.2}, "equal_relaxation_times": {"field along a": -25.7, "field along c": -27.5, "mean": -26.3}}, "LAK": {"equal_mean_free_paths": {"field along a": -2.38, "field along c": -19.5, "mean": -8.1}, "equal_relaxation_times": {"field along a": -26.7, "field along c": -21.8, "mean": -25.1}}, "HSE06": {"equal_mean_free_paths": {"field along a": -13.3, "field along c": -25.6, "mean": -17.4}, "equal_relaxation_times": {"field along a": -26.1, "field along c": -26.6, "mean": -26.2}}, "r²SCAN with spin–orbit coupling": {"equal_mean_free_paths": {"field along a": -13.0, "field along c": -18.3, "mean": -14.7}, "equal_relaxation_times": {"field along a": -32.2, "field along c": -21.7, "mean": -28.7}}}, "largest_change_of_a_component_with_finer_meshes_and_sheets_in_r²SCAN": {"equal_mean_free_paths": {"1e-10_m3_C": 0.014, "percent_of_the_largest_component": 0.1}, "equal_relaxation_times": {"1e-10_m3_C": 0.033, "percent_of_the_largest_component": 0.1}}}, "copper_calculated_likewise": {"Hall_coefficient_at_295_K_1e-10_m3_C": {"with_the_phonons'_scattering": {"r²SCAN": -0.399, "PBEsol": -0.389, "RPBE": -0.477}, "equal_mean_free_paths": {"r²SCAN": -0.357, "PBEsol": -0.358, "LAK": -0.35, "HSE06": -0.375}, "equal_relaxation_times": {"r²SCAN": -0.452, "PBEsol": -0.453, "LAK": -0.444, "HSE06": -0.472}}, "transverse_magnetoresistance_at_100_T_nm_percent": {"r²SCAN": 0.027, "PBEsol": 0.027, "LAK": 0.027, "HSE06": 0.028}}, "structure_in_r²SCAN": {"conventional_cell": {"lengths_A": [3.755, 3.755, 13.1429], "angles_deg": [90.0, 90.0, 120.0]}, "primitive_vectors_A": [[3.755, 0.0, 0.0], [-1.8775, 3.2519, 0.0], [0.0, 0.0, 13.1429]], "fractional_sites": [["Zr", 0.3333, 0.6667, 0.6101], ["Zr", 0.6667, 0.3333, 0.1101], ["Zr", 0.6667, 0.3333, 0.3899], ["Zr", 0.3333, 0.6667, 0.8899], ["Ni", 0.0, 0.0, 0.25], ["Ni", 0.0, 0.0, 0.75], ["P", 0.0, 0.0, 0.0], ["P", 0.0, 0.0, 0.5], ["P", 0.3333, 0.6667, 0.25], ["P", 0.6667, 0.3333, 0.75]]}, "run_times": ["r²SCAN relaxation of the crystal, with a search for lower electronic states, in our DFT code (10 atoms): 47 s on 32 vCPUs (AMD EPYC).", "r²SCAN Fermi sheets at 295 K, with their orbits in a magnetic field, in our DFT code (10 atoms): 167 s on 16 vCPUs (Intel Xeon).", "r²SCAN Fermi sheets at 0 K, with their orbits in a magnetic field, in our DFT code, 2 runs (10 atoms): 19 to 46 s each on 16 vCPUs (AMD EPYC, AMD EPYC 9755).", "PBEsol Fermi sheets at 295 K, with their orbits in a magnetic field, in our DFT code (10 atoms): 110 s on 16 vCPUs (Intel Xeon).", "PBEsol Fermi sheets at 0 K, with their orbits in a magnetic field, in our DFT code (10 atoms): 19 s on 16 vCPUs (Intel Xeon).", "LAK Fermi sheets at 295 K, with their orbits in a magnetic field, in our DFT code (10 atoms): 59 s on 16 vCPUs (AMD EPYC).", "LAK Fermi sheets at 0 K, with their orbits in a magnetic field, in our DFT code (10 atoms): 26 s on 16 vCPUs (Intel Xeon).", "HSE06 Fermi sheets at 295 K, with their orbits in a magnetic field, in our DFT code (10 atoms): 125 s on 16 vCPUs (AMD EPYC).", "HSE06 Fermi sheets at 0 K, with their orbits in a magnetic field, in our DFT code (10 atoms): 45 s on 16 vCPUs (AMD EPYC).", "r²SCAN with spin–orbit coupling Fermi sheets at 295 K, with their orbits in a magnetic field, in our DFT code, in which at least one calculation stopped for want of memory: 76 s on 16 vCPUs (AMD EPYC).", "r²SCAN with spin–orbit coupling Fermi sheets at 295 K, with their orbits in a magnetic field, in our DFT code (10 atoms): 45 s on 16 vCPUs (AMD EPYC).", "r²SCAN with spin–orbit coupling Fermi sheets at 0 K, with their orbits in a magnetic field, in our DFT code (10 atoms): 94 s on 16 vCPUs (Intel Xeon).", "r²SCAN with spin–orbit coupling Fermi sheets at 295 K, for the sum over their triangles, in our DFT code (10 atoms): 66 s on 16 vCPUs (Intel Xeon)."]}